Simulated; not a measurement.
{"property": "adsorption energy", "adsorbate": "HF", "adsorbate_name": "hydrogen fluoride", "adsorbate_formula": "HF", "surface": "W(110), with half a layer of O in threefold hollows (2×1)", "series": ["Adsorption of the hydrides of C, N, O and F on W(110), with half a layer of O in threefold hollows (2×1), changing the element", "Adsorption of the hydrogen halides on W(110), with half a layer of O in threefold hollows (2×1), changing the halogen", "Adsorption of fluorinating gases on W(110), with half a layer of O in threefold hollows (2×1), changing the gas", "Adsorption of HF on metals with adsorbed O, changing the metal, with its usual cover of O"], "definition": "The energy of the slab with one adsorbate, less those of the relaxed clean slab and the free adsorbate, so that a negative one means binding. It has no zero-point, thermal or spin–orbit term.", "method": "Plane-wave PAW DFT, with a dipole correction and Gaussian smearing of 0.2 eV, extrapolated to none. r²SCAN+rVV10 relaxed the slabs at a cutoff of 570 eV with a Γ-centred 3×3 mesh. rev-vdW-DF2, vdW-DF2 and RPBE each relaxed the lowest structure and its references again, with no search of its own (so a looser form may be lower in it) and with the slab scaled to its own lattice, at 510 eV (570 for vdW-DF2). The free adsorbate is in a box, at Γ with 0.01 eV of smearing. The DFT code's cutoffs are the middle of a smooth edge, and its single points have its search for lower electronic states. The slab's runs have no spin.", "slab": "The slab was cut from the bulk crystal, with 4 atomic layers. The lowest 2 are held at the bulk's places. Its cell has 64 W and 8 O, and one adsorbate on one side, which is 0.88 per nm².", "search": "The learned potential PET-MAD with D3 and another learned potential proposed poses from 208 starts and 24 further moves. DFT took a few steps in 10 trials, and went on to relax 4. The search was for the whole molecule, and didn't look for its reactions, whose products may lie much lower. Starts were put in contact, so a barrier may lie between the gas and a structure here.", "known_errors": "This sort of face wasn't checked against measurements. On others r²SCAN+rVV10 mostly bound small adsorbates too strongly, with mean errors of 23% for atoms, radicals and CO on bare metals, 31% for other molecules there and 41% on bare conducting compounds. Against the RPA on its own structures, on Cu, Ru, Mo and TiN, r²SCAN+rVV10 bound molecules more strongly by 0.42 eV on average (44%, in 38 cases), and atoms and radicals by 0.45 eV (12%, in 17). rev-vdW-DF2 did so by 21% and 13%. In 70 random cases, two searches that were at least as thorough as this one differed by over 0.05 eV in five (by up to 1.2 eV, or about 50%), and in a sixth only one of them found a minimum with the molecule whole. So a lower structure is missed in a few per cent or more. In 25 cases, 1.3 to 2 times the area moved the energy by 0.02 eV on average (1%), and 0.19 at most. On ten metallic faces two more held layers moved CO's and O's energies by 0.06 eV on average (2%), and by 0.13 at most.", "adsorption_energy_eV": {"r²SCAN+rVV10": -0.43, "rev-vdW-DF2": -0.32, "vdW-DF2": -0.31, "RPBE": -0.14}, "agreement": "The 4 functionals agree on the sign. They span 0.29 eV, or 67% of r²SCAN+rVV10's value.", "in_r²SCAN+rVV10": {"geometry": {"about": "A bond here is a distance within 0.4 Å of the sum of two covalent radii, or 0.3 Å with H.", "binding": "Its F is bonded to 1 W of the surface. It donates 1 hydrogen bond.", "bonds_to_the_surface": {"adsorbate F to surface W (which had 1 O among its neighbours)": {"ang": [2.41], "bond_index_ICOBI": [0.16]}}, "hydrogen_bonds_ang": [{"adsorbate F–H···O": 1.57}], "height_of_its_lowest_F_over_the_outermost_O_ang": 1.24, "its_most_changed_bonds_free_and_adsorbed_ang": {"F–H": [[0.921, 0.973]]}, "largest_move_in_the_slab_but_for_H_ang": {"O": 0.12}, "shortest_distance_to_its_periodic_images_ang": 10.15}, "parts_of_the_energy_eV": {"straining_the_slab": 0.1, "straining_the_adsorbate": 0.07, "joining_the_two_in_those_shapes": -0.6}, "rVV10's_term_within_the_whole_eV": -0.12, "bader_charges_e": {"net_on_the_adsorbate's_atoms": -0.02, "at_its_closest_bonds_before_and_after": {"adsorbate F": [-0.72, -0.76], "surface W (which had 1 O among its neighbours)": [0.38, 0.43]}}, "dipole_of_the_free_adsorbate_debye": 1.79, "work_function_clean_and_covered_eV": [5.13, 5.03], "d_band_centre_of_the_clean_site_from_the_fermi_level_eV": {"W": -0.18}, "vibrations": {"about": "Harmonic and unscaled. The slab is fixed. Modes against the surface are rough, and those under 100 cm⁻¹ aren't listed.", "free_per_cm": [4092], "adsorbed_per_cm": [3035, 859, 759, 210, 153], "change_of_zero_point_energy_on_adsorption_eV": 0.06}, "structure": {"about": "In Å, from the slab's nearest atom, with z along the outward normal.", "cell_ang": [[10.951, 0.0, 0.0], [-3.65, 10.325, 0.0], [0.0, 0.0, 25.0]], "adsorbate": ["F -1.73 -1.09 1.20", "H -0.91 -0.57 1.14"], "nearest_atoms_of_the_slab": ["O 0.00 0.00 0.00", "W -1.57 -0.90 -1.19", "O 0.80 -2.63 -0.04", "W 1.32 -0.98 -1.19", "O -1.01 2.53 -0.05", "W -4.18 -0.99 -1.20", "W 0.41 1.61 -1.20", "O -4.66 -2.64 -0.05", "W -0.62 -3.47 -1.24", "W -2.44 1.70 -1.25", "W -3.25 -3.57 -1.19"]}}, "as_the_other_functionals_relaxed_it": {"rev-vdW-DF2": {"lattice_longer_by_percent": 0.3, "bond_from_its_F_to_W_ang": 2.51}, "vdW-DF2": {"lattice_longer_by_percent": 2.7, "binding": "No atom of it is within bonding distance of the surface. It donates 1 hydrogen bond.", "distance_from_its_H_to_W_ang": 2.94}, "RPBE": {"lattice_longer_by_percent": 1.1, "binding": "No atom of it is within bonding distance of the surface. It donates 1 hydrogen bond.", "distance_from_its_H_to_W_ang": 3.47}}, "orbital_levels_from_the_vacuum_eV": {"about": "An empty level within 1.2 eV of the vacuum is left out.", "r²SCAN+rVV10": {"free_adsorbate": {"highest_filled": -10.07}}}, "runs_below": "They are those on the slab with its adsorbate, and any that ran out of memory. The references' had like inputs, and are left out with their warnings. The first steps were stopped after six on purpose, which the DFT code can call a failure.", "run_times": ["relaxations with a learned potential, and not DFT (74 atoms): 22 s on one shared H100.", "search for poses with the learned potential PET-MAD-S 1.6.0 and D3 (74 atoms): 321 s on 16 vCPUs (Intel Xeon).", "r²SCAN+rVV10 first steps from several poses in the DFT code, 3 runs (74 atoms): 903 to 1,717 s each on 8 vCPUs (AMD EPYC).", "r²SCAN+rVV10 relaxation, 4 runs (74 atoms): 299 to 1,179 s each on 8 vCPUs (AMD EPYC).", "r²SCAN+rVV10 forces at displaced structures, for vibrations, in the DFT code (74 atoms): 1,066 s on 8 vCPUs (AMD EPYC).", "run in the DFT code that needed more memory, 2 runs: 390 to 485 s each on 8 vCPUs (AMD EPYC).", "r²SCAN+rVV10 single point (74 atoms): 419 s on 16 vCPUs (AMD EPYC).", "rev-vdW-DF2 relaxation (74 atoms): 296 s on 8 vCPUs (AMD EPYC).", "rev-vdW-DF2 single point (74 atoms): 115 s on 8 vCPUs (AMD EPYC).", "vdW-DF2 relaxation (74 atoms): 688 s on 8 vCPUs (AMD EPYC).", "vdW-DF2 single point (74 atoms): 106 s on 8 vCPUs (AMD EPYC).", "RPBE relaxation (74 atoms): 465 s on 8 vCPUs (AMD EPYC).", "RPBE single point (74 atoms): 85 s on 8 vCPUs (AMD EPYC)."]}